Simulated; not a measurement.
{"formula": "CaMnF6", "space_group": "R-3", "property": "electronic permittivity and Born charges", "method": {"name": "HSE06 perturbation theory, with the ions held, on the structure from r²SCAN+U (U = 1.7 eV on Mn), in its magnetic order", "program": "dft", "known_error": "In our tests of HSE06 on 15 magnetic insulators, beside four in which it gave no value or didn't finish, the electronic permittivity was typically 6% from the measured one, and no crystal's mean error was much over 10%, except in two compounds of Eu, whose values were 20 and 51% too high."}, "notes": ["The indices and the reflectance, at normal incidence, hold well below the gap and above the vibrations, and the polarisability is by Clausius and Mossotti's relation. A single permittivity is a mean over directions, and the single index and the reflectance follow from the mean electronic permittivity. The principal indices are listed lowest first, and the birefringence is their spread.", "Tensors have x along a and y in the plane of a and b, and a Born tensor is that of the atom at its site's listed position, with a row for each direction of the field.", "The structure's stability wasn't tested in HSE06.", "The remaining notes are on the crystal's structure and ground state.", "In our tests on five chlorides and bromides, the gap in r²SCAN with a U was up to 1.5 eV too narrow. We have tested no fluoride, whose gap may be several eV too narrow.", "r²SCAN+U can choose the wrong magnetic order, or give one to a crystal that really has none."], "caution": "The crystal's structure or ground state is in some doubt; see the notes after the results.", "structure": {"cell": {"a": 5.196, "c": 14.225}, "sites": [["Ca", "3a", 0, 0, 0], ["Mn", "3b", 0, 0, 0.5], ["F", "18f", 0.01, 0.2883, 0.5738]], "relaxed_in": "r²SCAN+U (U = 1.7 eV on Mn)", "starting_structure": "a calculated one from the Materials Project"}, "values": {"electronic_permittivity": 2.29, "refractive_index": 1.51, "principal_refractive_indices": [1.51, 1.51, 1.524], "birefringence": 0.014, "reflectance_below_the_gap": 0.042, "electronic_polarisability_Å3_per_formula_unit": 7.97, "electronic_permittivity_tensor": [[2.28, 0, 0], [0, 2.28, 0], [0, 0, 2.32]], "born_charges_e": [{"site": "Ca", "mean": 2.66, "tensor": [[2.57, -0.36, 0], [0.36, 2.57, 0], [0, 0, 2.85]]}, {"site": "Mn", "mean": 3.72, "tensor": [[3.7, 0.21, 0], [-0.21, 3.7, 0], [0, 0, 3.74]]}, {"site": "F", "mean": -1.06, "tensor": [[-0.65, 0.27, 0.23], [0.22, -1.44, -0.75], [0.17, -0.73, -1.1]]}]}, "ground_state": {"method": "r²SCAN+U", "program": "dft", "energy_above_hull_meV_per_atom": 0, "magnetic_order": "ferromagnetic", "kind_of_order_is_decided_in_this_method": false}, "notes_on_the_results": {"notes": ["The remaining notes are on the crystal's structure and ground state.", "The magnetic order is undecided, since the lowest states are too close to rank with confidence.", "The gap depends on the order: in r²SCAN+U and on the same k-points, another state, with opposed spins and no net moment, has a gap that is 0.06 eV wider."]}, "run_times": {"this_property": ["HSE06 single point (8 atoms, 25 k-points, spin-polarised): 9 s on 16 vCPUs (AMD EPYC).", "HSE06 DFPT permittivity and Born charges with their ground state (8 atoms, 25 k-points, further k-points of its own for the field's response, spin-polarised): 68 s on 16 vCPUs (AMD EPYC).", "Together these used 21 vCPU-minutes."]}}